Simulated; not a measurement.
{"formula": "Zr2CoCuZn", "space_group": "P2_1/m", "property": "altermagnetism and spin splitting", "method": {"name": "r²SCAN", "program": "dft", "known_error": "Its classing of a given order agreed with a second analysis for all 137 antiferromagnets in our tests, so it is as sure as the calculated order and structure."}, "notes": ["The remaining notes are on the crystal's structure and ground state.", "r²SCAN puts the magnetic metals Cr, Fe and Co too low in energy beside many of their compounds, so one that has been made can seem unstable, most of all where that element is among its competing phases.", "r²SCAN can give a metal moments that are too large, or that the real one lacks, and can choose the wrong order."], "structure": {"cell": {"a": 5.951, "b": 4.097, "c": 7.05, "beta": 109.1}, "sites": [["Zr", "2e", 0.0242, 0.25, 0.2083], ["Zr", "2e", 0.6321, 0.25, 0.4033], ["Co", "2e", 0.1068, 0.25, 0.6062], ["Cu", "2e", 0.6735, 0.25, 0.814], ["Zn", "2e", 0.3492, 0.25, 0.9635]], "relaxed_in": "r²SCAN", "starting_structure": "a calculated one from the Alexandria database"}, "values": {"is_altermagnet": false, "largest_spin_moment_within_a_sphere_μB": 0.92}, "ground_state": {"method": "r²SCAN", "program": "dft", "energy_above_hull_meV_per_atom": 92, "magnetic_order": "antiferromagnetic"}, "notes_on_the_results": {"notes": ["In the calculated order, spins are opposed in all of the Co–Co pairs at 2.61 Å. The real crystal's pattern can be another.", "It isn't an altermagnet, since an inversion takes one spin's atoms to the other's, which makes the two spins' bands the same at every k-point. None of the orders that were searched is one."]}}